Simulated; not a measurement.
{"formula": "AgAsSe2", "space_group": "R-3m", "property": "relaxed structure and ground state", "method": {"name": "PBE", "program": "VASP 6.6.1", "in_general": "The crystal is relaxed with density functional theory in VASP, a plane-wave PAW code, using PBE, a GGA functional, with spin. DFT starts from a learned potential's guess (PET-MAD or PET-OMat) where that lies near the starting structure, and from the starting structure too where the guess goes far. A few collinear magnetic orders are tried wherever a moment survives, and the relaxation keeps the starting symmetry unless such an order lowers it. All this is at 0 K, for perfectly ordered crystals, without zero-point energy, spin–orbit coupling, a Hubbard U or long-range dispersion forces. VASP gives the energies, forces and stresses, and our own optimiser moves the atoms and the cell, with the stress corrected for the finite cutoff."}, "structure": {"cell": {"a": 3.923, "c": 19.669}, "sites": [["Ag", "3a", 0, 0, 0], ["As", "3b", 0, 0, 0.5], ["Se", "6c", 0, 0, 0.2457]], "relaxed_in": "PBE", "starting_structure": "a measured one from the Crystallography Open Database", "before_relaxation": {"space_group": "R-3m", "cell": {"a": 3.915, "c": 20.376}, "sites": [["Ag", "3a", 0, 0, 0], ["As", "3b", 0, 0, 0.5], ["Se", "6c", 0, 0, 0.24]]}}, "values": {"volume_Å3_per_atom": 21.85, "density_g_per_cm3": 6.47, "formation_energy_eV_per_atom": -0.073, "band_gap_eV": 0.0, "magnetic_order": "none"}, "measured": ["Measured at an unlisted temperature: a = 3.915 Å and c = 20.376 Å (Izvestiya Vysshikh Uchebnykh Zavedenii, Khimiya i Khimicheskaya Tekhnologiya 28, 7, 1985; COD 1509200). The relaxed volume is 3.1% smaller. In the measured cell, the relaxed fractional coordinates put every atom within 0.12 Å of its measured place."], "notes_on_the_results": {"notes": ["Relaxed AgAsSe₂: space group R-3m, 4 atoms in the primitive cell, 21.85 Å³ per atom, 6.47 g/cm³", "Neighbours: Ag has 6 Se at 2.85 Å [AgSe₆ octahedron]. As has 6 Se at 2.75 Å [AsSe₆ octahedron]. Se has 3 As at 2.75 Å and 3 Ag at 2.85 Å. The shortest Ag–Ag distance is 3.92 Å.", "Formation energy: −0.073 eV per atom, from fcc Ag (space group Fm-3m), grey As (space group R-3m) and trigonal Se (space group P3_121).", "Magnetism: no moments. No lower state came from starting with parallel spins.", "Band gap (PBE): none, as the valence and conduction bands overlap, by at least 0.10 eV. The density of states at the Fermi level, averaged over about 0.1 eV, is 0.07 per eV per atom."]}, "run_times": {"this_calculation": ["VASP, PBE single point, 3 runs (4 atoms, light settings): from 11 s (256 k-points) to 18 s (256 k-points, spin-polarised) on 16 vCPUs, summing to 41 s.", "The learned potential PET-OMat, finite-difference Hessian to precondition DFT's relaxation, 3 runs (4 atoms): 9 to 12 s each on 4 vCPUs (AMD EPYC), summing to 33 s.", "VASP, PBE relaxation, 3 runs (4 atoms): from 25 s (256 k-points, 2 steps) to 1.8 min (1,372 k-points, 2 steps) on 16 vCPUs, summing to 2.8 min.", "VASP, PBE single point with band energies (4 atoms, 500 k-points, bands at 722 k-points): 94 s on 16 vCPUs (Intel Xeon).", "Together these used 82 vCPU-minutes."]}}